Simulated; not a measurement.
{"formula": "SrMn(CO3)2", "space_group": "R-3", "property": "magnetic ground state among collinear orders", "method": {"name": "r²SCAN+U (U = 1.7 eV on Mn)", "program": "dft", "known_error": "On oxides and halides with a U in our tests, it told rightly whether a magnet has a net moment or is an antiferromagnet in 158 of 184, missed measured ordered moments by 0.3 μB on average, and gave an order to 10 of 11 that really have none. Its competing phases and elements may have used one too. Put on one zero, their energies agreed within 0.13 meV per atom in nine of ten, but about one magnetic run in fifty ended in another state."}, "notes": ["The moments are spins alone, and a site's is that within a sphere whose radius is about 0.4 of its atom's shortest bond.", "In our tests on oxides of divalent Mn or Ni, the gap in r²SCAN with a U was mostly too narrow, by up to 1.8 eV.", "The nearest spins form triangles, whose three spins can't all be opposed. So a non-collinear order, which this search leaves out, may be lower."], "caution": "Some of these results are doubtful; see the notes after them.", "structure": {"cell": {"a": 4.991, "c": 16.884}, "sites": [["Sr", "3a", 0, 0, 0], ["Mn", "3b", 0, 0, 0.5], ["C", "6c", 0, 0, 0.2423], ["O", "18f", 0.0448, 0.2771, 0.2436]], "relaxed_in": "r²SCAN+U (U = 1.7 eV on Mn)", "starting_structure": "a calculated one from the Alexandria database"}, "values": {"magnetic_order": "antiferromagnetic", "kind_of_order_is_decided_in_this_method": true, "net_moment_μB_per_formula_unit": 0.0, "site_moments_μB": {"Mn": [4.29, -4.29]}, "list_of_orders": [{"order": "the ground state's order (spins opposed in 2/3 of the Mn–Mn pairs at 4.99 Å and 1/3 at 6.32 Å)", "energy_meV_per_magnetic_atom": -4.0}, {"order": "spins opposed in 2/3 of the Mn–Mn pairs at 4.99 Å and 2/3 at 6.32 Å", "energy_meV_per_magnetic_atom": -4.0}, {"order": "parallel spins", "energy_meV_per_magnetic_atom": 0}, {"order": "spins opposed in none of the Mn–Mn pairs at 4.99 Å and all at 6.32 Å", "energy_meV_per_magnetic_atom": 0.0}]}, "ground_state": {"method": "r²SCAN+U", "program": "dft", "energy_above_hull_meV_per_atom": 19}, "notes_on_the_results": {"notes": ["By their coarse meshes of k-points, the list's energies can be several meV off.", "Spins are opposed in 2/3 of the Mn–Mn pairs at 4.99 Å and in 1/3 at 6.32 Å. The spins form alternating (101) layers, 4.2 Å apart.", "This is the lowest state found from four collinear starts. The list's distances and energies, per Mn, are from rougher runs with fewer k-points, on the structure relaxed from parallel spins. With the full k-points, and relaxed only where that promised a gain, this state lies 4.0 meV per Mn below parallel spins. Relaxing this order promised next to no gain, so its structure is the one to which the parallel start relaxed."]}}